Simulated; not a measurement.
{"formula": "Na2LiB5P2O14", "space_group": "P2_1/m", "property": "spin–orbit splittings at the band edges", "method": {"name": "r²SCAN with spin–orbit coupling", "program": "dft", "known_error": "In our tests on 11 semiconductors with no atom heavier than tellurium, r²SCAN's split-off energies were typically 5% under the measured ones (in Carrier and Wei, arXiv:cond-mat/0403409), while its gaps are usually too narrow, and its spin splittings have had only one test against measurement (Sakano et al., arXiv:1205.3005)."}, "notes": ["The bands, and so the gap, were made self-consistent with spin–orbit coupling, with no atom moved.", "The crystal has an inversion, which with time reversal keeps every level twofold, so no band's spins are split.", "The remaining notes are on the crystal's structure and ground state.", "The gap in r²SCAN is typically 20 to 30% too narrow, by our tests."], "values": {"r²SCAN_gap_without_the_coupling_eV": 6.12, "r²SCAN_gap_with_the_coupling_eV": 6.12, "valence_top_at": "Γ", "conduction_bottom_at": "Γ", "valence_spin_splitting_meV": 0, "valence_spin_splitting_coefficient_α_eV_Å": 0, "conduction_spin_splitting_meV": 0, "conduction_spin_splitting_coefficient_α_eV_Å": 0}, "structure": {"cell": {"a": 8.214, "b": 9.209, "c": 8.348, "beta": 115.82}, "sites": [["Na", "2e", 0.1038, 0.25, 0.0366], ["Na", "2e", 0.3399, 0.25, 0.4615], ["Li", "2e", 0.5148, 0.25, 0.2156], ["B", "2e", 0.1094, 0.25, 0.6989], ["B", "2e", 0.4475, 0.25, 0.8491], ["B", "2e", 0.7658, 0.25, 0.0443], ["B", "2e", 0.7787, 0.25, 0.596], ["B", "2e", 0.9154, 0.25, 0.3833], ["P", "4f", 0.3479, 0.5575, 0.2281], ["O", "2e", 0.0887, 0.25, 0.5248], ["O", "2e", 0.2717, 0.25, 0.8428], ["O", "2e", 0.5864, 0.25, 0.0277], ["O", "2e", 0.766, 0.25, 0.4156], ["O", "2e", 0.911, 0.25, 0.2198], ["O", "2e", 0.9617, 0.25, 0.7316], ["O", "4f", 0.202, 0.6185, 0.0495], ["O", "4f", 0.317, 0.618, 0.387], ["O", "4f", 0.3453, 0.1045, 0.2327], ["O", "4f", 0.4659, 0.1184, 0.7482]], "relaxed_in": "r²SCAN", "starting_structure": "a calculated one from the Materials Project"}, "ground_state": {"method": "r²SCAN", "program": "dft", "energy_above_hull_meV_per_atom": 0, "magnetic_order": "none"}, "notes_on_the_results": {"notes": ["Without the coupling, neither edge is a threefold level that lies clear of the other bands, so no split-off energy is given."]}, "run_times": {"this_property": ["r²SCAN+SOC single point with band energies (48 atoms, 16 k-points, with a search for the band edges over many further k-points): 41 s on 16 vCPUs (AMD EPYC)."]}}